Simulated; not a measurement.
{"formula": "BaCo2Ga2", "space_group": "Fddd", "property": "altermagnetism and spin splitting", "method": {"name": "r²SCAN", "program": "dft", "known_error": "Its classing of a given order agreed with a second analysis for all 137 antiferromagnets in our tests, so it is as sure as the calculated order and structure."}, "notes": ["The remaining notes are on the crystal's structure and ground state.", "r²SCAN puts the magnetic metals Cr, Fe and Co too low in energy beside many of their compounds, so one that has been made can seem unstable, most of all where that element is among its competing phases.", "r²SCAN can give a metal moments that are too large, or that the real one lacks, and can choose the wrong order."], "structure": {"origin_choice": 2, "cell": {"a": 6.137, "b": 10.593, "c": 12.384}, "sites": [["Ba", "8a", 0.125, 0.125, 0.125], ["Co", "16g", 0.125, 0.125, 0.5081], ["Ga", "16f", 0.125, 0.445, 0.125]], "relaxed_in": "r²SCAN", "starting_structure": "a guess, made by putting other elements into a known structure and scaling its cell"}, "values": {"is_altermagnet": false, "largest_spin_moment_within_a_sphere_μB": 1.23, "best_other_order_less_best_altermagnet_meV_per_magnetic_atom": -5.2}, "ground_state": {"method": "r²SCAN", "program": "dft", "energy_above_hull_meV_per_atom": 248, "magnetic_order": "antiferromagnetic"}, "notes_on_the_results": {"notes": ["In the calculated order, spins are opposed in all of the Co–Co pairs at 2.89 Å and in all at 3.07 Å. The real crystal's pattern can be another.", "It isn't an altermagnet, since an inversion takes one spin's atoms to the other's, which makes the two spins' bands the same at every k-point. Of the orders that were searched, the best altermagnet lies 5.2 meV per Co higher."]}}